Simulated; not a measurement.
{"formula": "BaBe2Si2O7", "space_group": "Pmn2_1", "property": "point defect", "of": {"defect": "N on O's site", "site": ["O", "2a", 0, 0.7751, 0.4093]}, "method": {"name": "r²SCAN supercell at one k-point, searched from several starting structures in PBEsol, relaxed in VASP, given its energies by single points in our DFT code, corrected for its size, and set against HSE06's band edges", "program": "VASP 6.6.1 for the supercells' structures, with our DFT code for their energies, our DFT code for the band edges and the permittivity, and pydefect 0.10.1 for the correction", "known_error": "Twenty-four acceptors' levels were 0.26 eV from measured ones on average, and mostly too deep; formation energies were 0.5 eV off for Schottky and Frenkel pairs, nearly all in halides, and a like calculation of neutral oxygen vacancies was 0.8 eV off. All those tests but the oxygen vacancies' had VASP's energies for the supercells, and not our DFT code's. The cells weren't relaxed again in our DFT code, which would usually change the energies only slightly. A capture's relaxation and emission peak are more sensitive to that."}, "notes": ["The remaining notes are on the crystal's structure and ground state.", "The gap in r²SCAN is typically 20 to 30% too narrow, by our tests."], "caution": "Some of these results are doubtful; see the notes after them.", "values": {"host_band_gap_eV": 7.64, "stable_charges": null, "transition_levels": [{"charges": "+3/+2", "above_valence_band_eV": null, "below_conduction_band_eV": null}, {"charges": "+2/+1", "above_valence_band_eV": null, "below_conduction_band_eV": null}, {"charges": "+1/0", "above_valence_band_eV": null, "below_conduction_band_eV": null}, {"charges": "0/-1", "above_valence_band_eV": 2.75, "below_conduction_band_eV": 4.89}], "formation_energy_with_fermi_level_at_valence_band_top_eV": {"+3": null, "+2": 0.28, "+1": null, "0": 2.25, "-1": 5.0}, "formation_energy_with_fermi_level_in_mid_gap_eV": 1.18, "growth_for_these_energies": {"favours_the_defect": "most", "chemical_potentials_from_elements_at_0_K_eV": {"N": -1.03, "O": -3.99}, "in_equilibrium_with": ["N₂ gas at 1000 K and 1 bar", "solid BaBeSiO₄ from our own calculations", "solid BeO from the Materials Project", "solid Si₃N₄ from the Materials Project"]}, "unpaired_electrons": {"+3": null, "+2": 1, "+1": 0, "0": 1, "-1": 0}, "capture_of_a_carrier": {"charge_before": 0, "captures": "electron", "zero_phonon_line_eV": 4.89, "relaxation_energy_eV": null, "mean_phonon_energy_meV": null, "huang_rhys_factor": null, "classical_barrier_to_nonradiative_capture_eV": null, "emission_peak_if_radiative_eV": null, "emission_width_at_300_K_eV": null}}, "structure": {"cell": {"a": 11.648, "b": 4.918, "c": 4.675}, "sites": [["Ba", "2a", 0, 0.2027, 0], ["Be", "4b", 0.2491, 0.8308, 0.007], ["Si", "4b", 0.1285, 0.675, 0.5209], ["O", "2a", 0, 0.7751, 0.4093], ["O", "4b", 0.133, 0.7302, 0.8603], ["O", "4b", 0.1394, 0.3553, 0.4522], ["O", "4b", 0.2231, 0.8663, 0.3579]], "relaxed_in": "r²SCAN", "starting_structure": "a measured one from the Crystallography Open Database"}, "ground_state": {"method": "r²SCAN", "program": "our DFT code", "energy_above_hull_meV_per_atom": 0, "magnetic_order": "none"}, "notes_on_the_results": {"notes": ["Charges from +3 to −1 were calculated, in a supercell of 96 atoms whose images lie 9.8 Å apart. There, at one mean-value k-point, away from Γ, VASP relaxed 18 defect structures with PBEsol, and then, with r²SCAN, the best at each charge that the defect held. A relaxation stops, often at its first step in the second functional, once it is predicted to gain under 4 meV more in the first or 8 meV in the second, and that gain is counted. One that runs out of steps may have up to 50 meV left. The size correction (after Kumagai and Oba) uses a static permittivity of 8.7 to 9.5 by axis. Of three sites it is on the one that is lowest at a charge of −1, by 0.36 and 0.91 eV in PBEsol. Its other charges were started only there, and on another site its levels may differ. Of the four sites that O has, only three were calculated.", "Aligned by the mean electrostatic potential, HSE06's valence-band top lies 0.85 eV below r²SCAN's, and its conduction-band bottom 0.18 eV above r²SCAN's, whose gap is 6.60 eV with the supercell's settings. Unless it is said below, a deep level stays put while those edges move, so its depth changes by that edge's shift.", "The formation energies and levels are from single points in our DFT code with r²SCAN, at the same k-point, on the structures that VASP relaxed: the perfect cell's and the defect's at charges of +3, +2, +1, 0 and −1. The elements' energies are our DFT code's too, as the chemical potentials are. The structures, the spins, the orbitals that decide which states count and the relaxation that follows a capture are VASP's. So are r²SCAN's own gap and band edges above, and the energy by which the perfect crystal traps a carrier, which therefore compares only roughly with the energies here.", "At a charge of −1, it has 2 Si at 1.66 Å, where O had 2 Si at 1.66 Å. At a charge of 0, with one unpaired electron and 73% of the atoms' spin on one N, it has 2 Si at 1.74 Å, where O had 2 Si at 1.66 Å. At a charge of +2, with one unpaired electron and 91% of the atoms' spin on one O and one N, it has 1 O at 1.35 Å and 2 Si at 1.77 to 1.83 Å, where O had 2 Si at 1.66 Å, and lies 0.3 Å off the site, and one Si atom has moved 1.1 Å off its site. At a charge of +3, it has 1 O at 1.24 Å and 1 Si at 1.85 Å, where O had 2 Si at 1.66 Å (of which 1 Si is now 1.93 Å away), and lies 0.4 Å off the site, and one O atom has moved 1.3 Å towards the defect's site.", "At a charge of +1 it or the atoms near it can rearrange, but the best such structure that was found misses being stable by 0.31 eV where it comes nearest: it has 1 O at 1.64 Å and 2 Si at 1.70 to 1.77 Å, where O had 2 Si at 1.66 Å, and lies 0.4 Å off the site, and one O atom has moved 0.7 Å towards the defect's site.", "At a charge of 0 the defect can capture an electron from the conduction-band bottom, which frees 4.89 eV. The energy that the atoms then give to phonons is too sensitive to the small forces that were left on the initial structure, so it isn't given, and nor is what follows from it. Any error in HSE06's gap passes into these energies. The electron is taken from its band's edge, though by this method it first traps itself in this crystal, by 0.62 eV, which would lower the zero-phonon line by as much.", "The closed shell at a charge of +1 came out unstable beside a stable open one, from whose structure it wasn't started. So a lower form or spin of it may have been missed, and its energy and levels aren't settled.", "These numbers aren't settled, and are only for information. With the Fermi level at the valence-band top, the formation energy came out at 1.58 eV at a charge of +1. Counted from the valence-band top, the runs put the level (+2/0) at 0.99 eV.", "N₂ and O₂ are taken as no richer than at 1000 K and 1 bar, and all else is at 0 K. With the Fermi level near enough to the valence-band top, or less than 2.64 eV below the conduction-band bottom, its energy is below zero, so it would form until it had pushed the Fermi level back.", "The size correction reaches 1.8 eV, so the energy at a charge of +3 is less sure. By this method, the last hole at a charge of +3 is bound hardly more deeply, if at all, than one that traps itself in the perfect crystal, which gains 0.97 eV with its self-interaction avoided. So it may belong or pass to the host, and that charge may not be stable. Only the nearest neighbours are listed, so longer bonds may be left out. HSE06 often makes so wide a gap too narrow, by a few tenths of an eV or, in the widest, by over 2 eV, so levels may lie further from one edge or both than is given, and one just inside the true gap may be missed. The edges' error also passes into the formation energies of charged states, and of those with a shallow or localised carrier.", "With two or more holes, this defect may have a lower structure than the search found, since the atoms around it can then bond or move in more ways than were tried. So the values that this is likeliest to change aren't given, and the others are for the structures that were found."]}, "run_times": {"this_property": ["Our DFT code, r²SCAN single point (24 atoms, 32 k-points): 13 s on 4 vCPUs (AMD EPYC).", "Our DFT code, HSE06 single point with band energies (24 atoms, 18 k-points, bands at 2 k-points): 61 s on 16 vCPUs (AMD EPYC).", "Our DFT code, r²SCAN single point with band energies (24 atoms, 72 k-points, bands at 4 k-points): 24 s on 4 vCPUs (AMD EPYC).", "Our DFT code, r²SCAN DFPT Γ-point phonons, permittivity and Born charges with their ground state (24 atoms, 32 k-points, further k-points of its own for the field's response): 42 s on 16 vCPUs (AMD EPYC).", "pydefect, finite-size charge corrections, 21 runs: 2 to 3 s each on 4 vCPUs, summing to 54 s.", "Our DFT code, r²SCAN single point, 6 runs (96 atoms, 1 k-point): from 26 s to 58 s (spin-polarised) on 4 vCPUs (Intel Xeon), summing to 3.5 min.", "Its runs, timed or not, include those on the perfect crystal, and any on an element, but not those behind its hull of competing phases."]}}